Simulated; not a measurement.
{"formula": "Ca2AgScSe4", "space_group": "P2/m", "property": "band gap under pressure", "method": {"name": "r²SCAN, from cells of slightly less and more volume with the shape and atoms relaxed, at 0 K", "program": "dft", "known_error": "In our tests of r²SCAN on nine mostly stiff crystals without moments, the gap's dE/d ln V was on average 1.0 eV from the measured one and its dE/dP 7 meV per GPa, though a soft crystal's error per GPa can be many times that."}, "notes": ["The remaining notes are on the crystal's structure and ground state.", "r²SCAN puts Cu's and Ag's filled d levels too high, so such a compound's gap is typically 0.6 to 1.1 eV too narrow, and can close."], "values": {"gap_slope_with_pressure_meV_per_GPa": -39.8, "gap_slope_with_log_volume_eV": 2.42, "least_direct_gap_slope_with_log_volume_eV": 1.27, "hydrostatic_bulk_modulus_GPa": 60.9}, "structure": {"cell": {"a": 6.965, "b": 4.08, "c": 7.133, "beta": 109.6}, "sites": [["Ag", "1a", 0, 0, 0], ["Ca", "1e", 0.5, 0.5, 0], ["Ca", "1g", 0.5, 0, 0.5], ["Sc", "1f", 0, 0.5, 0.5], ["Se", "2m", 0.2345, 0, 0.7326], ["Se", "2n", 0.2332, 0.5, 0.2587]], "relaxed_in": "r²SCAN", "starting_structure": "a calculated one from the Alexandria database"}, "ground_state": {"method": "r²SCAN", "program": "dft", "energy_above_hull_meV_per_atom": 75, "band_gap_eV": 0.7, "magnetic_order": "none"}, "notes_on_the_results": {"notes": ["With 2% less and more volume (steps of 0.02 in ln V), and the shape and atoms relaxed, the pressure changes by +1.27 and −1.16 GPa, which is a bulk modulus of 60.9 GPa. Each 1% of volume changes a by 0.33%, b by 0.33% and c by 0.33%, and the angles too.", "The r²SCAN gap changes by −49 meV when squeezed and by +48 meV when stretched, so dE/d ln V is 2.42 eV and dE/dP is −39.8 meV per GPa.", "The least direct gap changes by −26 meV when squeezed and by +25 meV when stretched, so its dE/d ln V is 1.27 eV and its dE/dP is −20.8 meV per GPa."]}, "run_times": {"this_property": ["r²SCAN relaxation in a fixed cell, 7 runs (8 atoms, 224 k-points): from 8 s (3 steps) to 20 s (2 steps) on 16 vCPUs, summing to 93 s.", "r²SCAN single point with band energies, 3 runs (8 atoms, 120 k-points, bands at 56 k-points): 22 to 34 s each on 4 vCPUs (Intel Xeon), summing to 78 s.", "Together these used 30 vCPU-minutes."]}}